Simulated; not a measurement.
{"formula": "Ba2AgScO4", "space_group": "P4/mmm", "property": "spin–orbit splittings at the band edges", "method": {"name": "r²SCAN with spin–orbit coupling", "program": "dft", "known_error": "In our tests on 11 semiconductors with no atom heavier than tellurium, r²SCAN's split-off energies were typically 5% under the measured ones (in Carrier and Wei, arXiv:cond-mat/0403409), while its gaps are usually too narrow, and its spin splittings have had only one test against measurement (Sakano et al., arXiv:1205.3005)."}, "notes": ["The bands, and so the gap, were made self-consistent with spin–orbit coupling, with no atom moved.", "The crystal has an inversion, which with time reversal keeps every level twofold, so no band's spins are split.", "The remaining notes are on the crystal's structure and ground state.", "r²SCAN puts Cu's and Ag's filled d levels too high, so such a compound's gap is typically 0.8 to 1.5 eV too narrow, and can close."], "structure": {"cell": {"a": 4.122, "c": 8.411}, "sites": [["Ag", "1a", 0, 0, 0], ["Ba", "2h", 0.5, 0.5, 0.2794], ["Sc", "1b", 0, 0, 0.5], ["O", "2e", 0, 0.5, 0.5], ["O", "2g", 0, 0, 0.2394]], "relaxed_in": "r²SCAN", "starting_structure": "a calculated one, made by putting other elements into a structure from the Materials Project or the Crystallography Open Database and relaxing it with the learned potential PET-OMat"}, "values": {"r²SCAN_gap_without_the_coupling_eV": 2.33, "r²SCAN_gap_with_the_coupling_eV": 2.28, "valence_top_at": "Z", "conduction_bottom_at": "X", "valence_spin_splitting_meV": 0, "valence_spin_splitting_coefficient_α_eV_Å": 0, "conduction_spin_splitting_meV": 0, "conduction_spin_splitting_coefficient_α_eV_Å": 0}, "ground_state": {"method": "r²SCAN", "program": "dft", "energy_above_hull_meV_per_atom": 0, "magnetic_order": "none"}, "notes_on_the_results": {"notes": ["Without the coupling, neither edge is a threefold level that lies clear of the other bands, so no split-off energy is given."]}, "run_times": {"this_property": ["r²SCAN+SOC single point with band energies (8 atoms, 64 k-points, with a search for the band edges over many further k-points): 11 s on 16 vCPUs (AMD EPYC)."]}}